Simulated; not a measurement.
{"formula": "Mg3HgO4", "space_group": "Cmmm", "property": "point defect", "of": {"defect": "La on Hg's site"}, "method": {"name": "r²SCAN supercell at one k-point, searched from several starting structures in PBEsol, relaxed in VASP, given its energies by single points in our DFT code, corrected for its size, and set against HSE06's band edges", "program": "VASP 6.6.1 for the supercells' structures, with our DFT code for their energies, our DFT code for the band edges and the permittivity, and pydefect 0.10.1 for the correction", "known_error": "Twenty donors' levels were 0.15 eV from measured ones on average, but the seven deeper than 0.1 eV were 0.4 off and the worst 1.4; formation energies were 0.5 eV off for Schottky and Frenkel pairs, nearly all in halides, and a like calculation of neutral oxygen vacancies was 0.8 eV off. All those tests but the oxygen vacancies' had VASP's energies for the supercells, and not our DFT code's. The cells weren't relaxed again in our DFT code, which would usually change the energies only slightly."}, "notes": ["Charges from +1 to −1 were calculated, in a supercell of 96 atoms whose images lie 10.8 Å apart. There, at one mean-value k-point, away from Γ, VASP relaxed ten defect structures with PBEsol, and then, with r²SCAN, the best at each charge that the defect held. A relaxation stops, often at its first step in the second functional, once it is predicted to gain under 4 meV more in the first or 8 meV in the second, and that gain is counted. One that runs out of steps may have up to 50 meV left. The size correction (after Kumagai and Oba) uses a static permittivity of 18 to 22 by axis.", "Only the nearest neighbours are listed, so longer bonds may be left out.", "The remaining notes are on the crystal's structure and ground state.", "The gap in r²SCAN is typically 20 to 30% too narrow, by our tests."], "caution": "Some of these results are doubtful; see the notes after them.", "structure": {"cell": {"a": 6.297, "b": 8.805, "c": 3.1}, "sites": [["Mg", "2a", 0, 0, 0], ["Mg", "4f", 0.25, 0.25, 0.5], ["Hg", "2b", 0.5, 0, 0], ["O", "4h", 0.2184, 0, 0.5], ["O", "4i", 0, 0.2371, 0]], "relaxed_in": "r²SCAN", "starting_structure": "a guess, made by putting other elements into a known structure and scaling its cell"}, "values": {"host_band_gap_eV": 2.15, "stable_charges": [1, 0], "further_charges_may_be_stable": true, "transition_levels": [{"charges": "+1/0", "above_valence_band_eV": 2.14, "below_conduction_band_eV": 0.01, "kind": "shallow donor"}], "formation_energy_with_fermi_level_at_valence_band_top_eV": {"+1": 0.26, "0": 2.4}, "formation_energy_with_fermi_level_in_mid_gap_eV": 1.33, "growth_for_these_energies": {"chemical_potentials_from_elements_at_0_K_eV": {"La": -8.25, "Hg": 0.0}, "in_equilibrium_with": ["the phases into which the crystal would decompose, in its place", "elemental Hg", "solid MgO from the Materials Project", "solid MgHgO₂ (structure by analogy)", "solid La₂HgO₄ from the Materials Project"]}}, "ground_state": {"method": "r²SCAN", "program": "our DFT code", "energy_above_hull_meV_per_atom": 171, "magnetic_order": "none"}, "notes_on_the_results": {"notes": ["Aligned by the mean electrostatic potential, HSE06's valence-band top lies 0.74 eV below r²SCAN's, and its conduction-band bottom 0.17 eV above r²SCAN's, whose gap is 1.23 eV with the supercell's settings. These values leave out spin–orbit coupling, which narrows the ground state's gap by 0.05 eV. Unless it is said below, a deep level stays put while those edges move, so its depth changes by that edge's shift.", "The formation energies and levels are from single points in our DFT code with r²SCAN, at the same k-point, on the structures that VASP relaxed: the perfect cell's and the defect's at a charge of +1. The elements' energies are our DFT code's too, as the chemical potentials are. The structures, the spins, the orbitals that decide which states count and the band masses are VASP's. So are r²SCAN's own gap and band edges above.", "The level (+1/0) is shallow: no deeper state of its electron was found by a search that began in PBEsol, and a hydrogen-like model with a calculated band mass of 0.27 free-electron masses binds it by under 0.01 eV.", "At a charge of +1, it has 6 O at 2.34 Å, where Hg had 6 O at 2.31 to 2.35 Å.", "By these energies the crystal can't form from O₂ at 1000 K and 1 bar (−1.10 eV for O), so, of the growths that its competing phases allow, the one that needs the least of that gas is taken, whether or not it is the best. These energies put the crystal 171 meV per atom above its competing phases of other formulas, so it is taken as level with them, which narrows the chemical potentials' range or fixes them.", "Where La has a partly filled d or f shell, its levels are less sure, since r²SCAN misplaces such a shell. At a charge of −1 the extra electrons spread widely from each of the search's usual starting structures that settled in PBEsol, whose conduction band lies too low. So four distorted starting structures were relaxed again at a k-point where that band lies 0.81 eV higher. None gave a settled structure with those electrons localised in the gap. A DX centre isn't ruled out.", "No growth is in equilibrium with so unstable a crystal. Its own atoms' chemical potentials are on average 0.17 eV higher than those that are used, and one element's may be many times that, which would shift the formation energies, but not the levels."]}, "run_times": {"this_property": ["Our DFT code, r²SCAN single point, 3 runs: from 4 s (8 atoms, 120 k-points) to 56 s (96 atoms, 1 k-point) on 4 vCPUs, summing to 99 s.", "Our DFT code, HSE06 single point with band energies (8 atoms, 225 k-points, bands at 4 k-points): 50 s on 16 vCPUs (AMD EPYC).", "Our DFT code, r²SCAN single point with band energies (8 atoms, 250 k-points, bands at 4 k-points): 4 s on 4 vCPUs (AMD EPYC).", "Our DFT code, r²SCAN DFPT Γ-point phonons, permittivity and Born charges with their ground state (8 atoms, 180 k-points, further k-points of its own for the field's response): 21 s on 16 vCPUs (AMD EPYC).", "pydefect, finite-size charge corrections, 10 runs: 2 to 3 s each on 4 vCPUs (AMD EPYC), summing to 22 s.", "Its runs, timed or not, include those on the perfect crystal, and any on an element, but not those behind its hull of competing phases."]}}